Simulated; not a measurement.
{"formula": "K5U2Cl12", "space_group": "C2/m", "property": "plasma frequency and Fermi velocity", "method": {"name": "r²SCAN+U (U = 1 eV on uranium)", "program": "The DFT code and BoltzTraP2 26.3.1", "known_error": "In our tests on 28 metals, its plasma frequencies missed the measured ones by 13% in the median and were mostly too high, most of all in the magnets Fe and FeSn, at 1.7 and 2.6 times the measured."}, "notes": ["BoltzTraP2 interpolated the bands from 315 irreducible k-points. The sums over the Fermi surface are at 300 K, without spin–orbit coupling. The plasma frequency is Drude's, unscreened. All electrons are taken to have one mean free path λ, which isn't calculated. Correlations that make electrons heavier are left out.", "In reality an actinide's 5f bands are much changed by spin–orbit coupling and by correlation, which are left out, so these figures are only a rough guide wherever those bands reach the Fermi level.", "These figures depend on the U, and this method can leave a real Mott insulator metallic.", "These are the figures of the magnetic order that is given, and can change much with that order.", "The remaining notes are on the crystal's structure and ground state.", "The ground state's moments on uranium are the spins alone, without the orbital moments that spin–orbit coupling brings. The real moments on uranium, and their order, may be quite different, or they may vanish.", "r²SCAN+U can choose the wrong magnetic order, or give one to a crystal that really has none."], "caution": "Some of these results are doubtful; see the notes after them.", "structure": {"cell": {"a": 16.231, "b": 9.832, "c": 7.649, "beta": 116.82}, "sites": [["K", "2a", 0, 0, 0], ["K", "4i", 0.2366, 0, 0.298], ["K", "4i", 0.2883, 0, 0.8433], ["U", "4h", 0, 0.2522, 0.5], ["Cl", "4i", 0.0864, 0, 0.4515], ["Cl", "4i", 0.4204, 0, 0.2812], ["Cl", "8j", 0.127, 0.1831, 0.8801], ["Cl", "8j", 0.1277, 0.3107, 0.3701]], "relaxed_in": "r²SCAN+U (U = 1 eV on uranium)", "starting_structure": "a calculated one from the Alexandria database"}, "values": {"plasma_frequency_eV": 0.09, "rms_fermi_velocity_1e5_m_per_s": 0.1, "resistivity_times_mean_free_path_1e-16_ohm_m2": 625, "lowest_plasma_frequency_eV": 0.05, "highest_plasma_frequency_eV": 0.13, "resistivity_times_mean_free_path_along_best_axis_1e-16_ohm_m2": 321, "resistivity_times_mean_free_path_along_worst_axis_1e-16_ohm_m2": null, "spin_polarisation_of_current_percent": 100}, "ground_state": {"method": "r²SCAN+U", "program": "dft", "energy_above_hull_meV_per_atom": 45, "magnetic_order": "ferromagnetic", "kind_of_order_is_decided_in_this_method": false}, "notes_on_the_results": {"notes": ["The plasma frequency is 0.13 eV at 3° from c, 0.07 at 3° from the normal to the bc plane and 0.05 along b, with a root mean square of 0.09.", "The resistivity times λ is 321 × 10⁻¹⁶ Ω m² at 3° from c, 962 at 3° from the normal to the bc plane and 1600 along b, with a harmonic mean of 625. A product of over 999 isn't given as a value, since it is only rough, and the k-mesh's noise can make it far too low.", "The mean plasma frequency is 0.09 eV for the majority spin and 0.00 eV for the minority spin, which add in squares. In these sums the two spins have 0.97 and 0.00 states per eV and atom. With one relaxation time, the current's spin polarisation is 100%, in favour of the majority spin.", "A plasma frequency under 0.2 eV may be mostly the k-mesh's noise.", "The remaining notes are on the crystal's structure and ground state.", "The magnetic order is undecided, since the lowest states are too close to rank with confidence.", "The crystal comes out as a metal with its U, which suits insulators: a U favours moments, and an order of charges or orbitals that would open a gap can be missed."]}, "run_times": {"this_property": ["r²SCAN+U single point with band energies, 5 runs (19 atoms, 240 k-points, spin-polarised): from 1.8 min (bands at 45 k-points) to 13 min (bands at 320 k-points) on 16 vCPUs (Intel Xeon), summing to 31 min.", "BoltzTraP2, band interpolation and Boltzmann transport, 3 runs (19 atoms, 2 bands): from 1 s (45 irreducible k-points) to 2 s (315 irreducible k-points) on 4 vCPUs (AMD EPYC), summing to 4 s.", "Together these used 8.2 vCPU-hours."]}}